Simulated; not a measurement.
{"material": "amorphous Ge₃₉Se₅₃S₈", "nominal_atomic_percent": {"Ge": 39.0, "S": 8.0, "Se": 53.0}, "how_its_cells_were_made": "A learned potential (a NEP) cooled 6 melts of about 100 atoms (starting temperature 1200 K) at 0.7 K/ps, under 0.3 GPa, and another, PET-MAD, annealed them. VASP, in r²SCAN+rVV10 without spin, then relaxed each glass's atoms and volume at 0 K. The melts were cooled under a load, which was chosen to bring six trial glasses near their measured densities. So fast a quench leaves more disorder than a real glass has, and the composition may really crystallise or unmix.", "cell": "Number 6 of 6. One cell's values scatter about the glass's.", "atoms_in_the_cell": {"Ge": 39, "S": 8, "Se": 53}, "structure": {"method": "A learned potential's quench, last relaxed in r²SCAN+rVV10 by our DFT code.", "cubic_cell_side_angstrom": 14.392, "positions_angstrom": {"Ge": [[3.01, 5.56, 3.83], [10.46, 5.57, 2.42], [5.99, 2.91, 10.07], [9.65, 13.83, 11.22], [7.6, 0.11, 4.52], [11.6, 0.54, 12.29], [7.95, 2.63, 11.65], [2.8, 10.9, 6.87], [13.75, 0.16, 0.7], [11.62, 6.17, 9.72], [9.08, 8.25, 0.35], [0.92, 0.14, 3.87], [6.27, 13.68, 9.69], [4.29, 6.59, 7.14], [8.21, 3.0, 3.79], [3.86, 8.88, 9.66], [4.54, 13.1, 4.45], [4.56, 3.27, 13.57], [7.85, 12.5, 3.12], [10.09, 11.63, 9.17], [12.54, 7.97, 0.77], [2.9, 1.09, 11.29], [5.44, 8.68, 13.29], [3.44, 4.5, 11.75], [11.12, 13.33, 3.08], [1.12, 9.17, 2.5], [2.51, 1.66, 1.45], [11.87, 3.43, 11.21], [11.38, 8.69, 7.91], [5.39, 9.97, 1.79], [7.01, 5.77, 12.43], [1.11, 6.01, 14.37], [9.35, 10.62, 5.92], [1.57, 8.29, 4.91], [13.82, 5.69, 3.16], [12.96, 11.63, 5.21], [6.43, 4.55, 6.78], [2.84, 12.17, 10.23], [13.54, 3.16, 1.56]], "S": [[2.87, 7.07, 8.78], [11.82, 5.84, 0.64], [6.54, 1.63, 3.22], [10.62, 8.77, 5.81], [12.23, 1.18, 1.92], [4.18, 4.4, 6.64], [4.86, 4.84, 10.06], [14.02, 13.83, 5.45]], "Se": [[3.17, 11.2, 4.55], [3.6, 3.9, 1.21], [0.89, 5.98, 5.28], [7.32, 9.93, 14.33], [10.02, 13.98, 8.87], [12.24, 10.82, 8.59], [13.0, 6.98, 7.96], [7.28, 2.76, 8.01], [3.22, 0.63, 4.51], [9.19, 6.79, 12.92], [7.64, 10.4, 4.29], [0.52, 1.97, 14.09], [0.0, 8.23, 13.8], [6.94, 3.42, 13.79], [9.98, 7.91, 9.67], [10.99, 9.64, 0.18], [8.29, 10.57, 8.07], [1.39, 13.67, 11.37], [7.53, 5.04, 4.75], [2.48, 7.16, 1.88], [2.45, 6.54, 12.3], [9.36, 1.49, 5.25], [0.88, 2.53, 3.36], [10.98, 2.63, 13.28], [4.21, 0.92, 13.26], [2.03, 9.98, 10.68], [5.87, 8.5, 10.93], [12.58, 13.16, 13.55], [12.5, 11.37, 2.84], [5.63, 6.59, 14.31], [6.11, 13.56, 6.17], [0.99, 13.26, 1.85], [6.59, 6.78, 7.65], [5.56, 12.67, 2.23], [4.0, 7.7, 5.02], [13.23, 8.17, 3.09], [1.69, 3.08, 10.99], [4.97, 12.24, 11.18], [4.41, 1.1, 9.38], [12.99, 1.43, 10.58], [0.95, 9.47, 6.92], [9.36, 3.55, 1.8], [9.28, 12.65, 1.35], [10.39, 4.15, 9.49], [2.34, 12.9, 8.0], [8.94, 7.41, 2.57], [4.82, 10.05, 7.82], [11.69, 5.17, 4.37], [13.07, 5.45, 11.49], [10.45, 12.67, 5.66], [7.46, 0.16, 11.93], [9.64, 11.48, 11.5], [3.89, 10.17, 14.21]]}}, "density": {"method": "The volume that VASP's r²SCAN+rVV10 gave after the learned potential's quench.", "known_error": "It was about 4% under the measured density in 32 chalcogenide glasses and films.", "g_per_cm3": 4.05}, "thermal_conductivity": {"method": "Calculated by the harmonic theory of Allen and Feldman, in r²SCAN+rVV10 without spin, by our plane-wave PAW DFT code. That relaxed the cell's atoms again at its volume, to 0.003 eV/Å, and found its force constants by perturbation theory, at 300 eV and Γ. They were interpolated to 4×4×4 wavevectors, with the long-ranged forces of the Born charges. A mode's diffusivity sums its couplings to the others by the heat flux, and we gave that sum's delta function a Gaussian's standard deviation of 0.46 meV, which is four spacings of the lower half of the modes. The modes have Bose–Einstein statistics, and the structure is frozen at every temperature. Anharmonicity, the long free paths of sound waves, any electrons' heat and a film's interfaces are left out.", "known_error": "It usually reads low, and it failed its check on changes. For about 35 chalcogenide glasses and films at room temperature, it gave a median of about 0.75 of the measured value, and 0.6 to 1.15 for eight in ten. Most bulk selenides read about 0.7, as did Ge₂Sb₂Te₅, the best-measured film, while one laboratory's films and two Te-rich glasses mostly read high. It followed the changes among bulk Ge–Ga–Se glasses, but among like tellurides it did worse than assuming none. Other temperatures are unchecked, and many such glasses soften or crystallise below 600 K.", "at_300_k_w_per_m_k": 0.161, "along_x_y_and_z_at_300_k_w_per_m_k": [0.145, 0.19, 0.149], "by_temperature_w_per_m_k": {"100 K": 0.14, "150 K": 0.151, "200 K": 0.157, "250 K": 0.16, "300 K": 0.161, "400 K": 0.163, "500 K": 0.164, "600 K": 0.164}}, "dielectric_response": {"method": "Perturbation theory in r²SCAN+rVV10 by our DFT code, on one shifted k-point, with the ions' part from the harmonic modes at Γ. One soft mode can dominate that part in a cell.", "known_error": "These weren't checked against measurements, and defect levels in a quenched cell's gap can inflate them. In 99 chalcogenide cells the electronic constant was a median 6% above that of a method in VASP, and the static one 9%. In this cell, the program warned that the k-points may be too few for this response.", "electronic_dielectric_constant": 6.62, "static_dielectric_constant": 9.93, "mean_born_charges_e": {"Ge": 2.22, "S": -1.65, "Se": -1.38}}, "run_times": ["r²SCAN+rVV10 relaxation, perturbation theory with a field and Allen–Feldman sums in our DFT code (100 atoms): 1,035 s on 16 vCPUs (AMD EPYC)."]}